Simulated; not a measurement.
{"material": "amorphous Ti₀.₈Sc₀.₂O₁.₉ on Si", "family": "amorphous insulators on silicon, germanium and other cubic channels", "design": {"channel": "Si", "host": "Ti", "guest": "Sc", "share": 0.2, "nitrogen": 0}, "what": "one periodic stack of amorphous Ti₀.₈Sc₀.₂O₁.₉ and Si(001), with two interfaces", "formula": "Sc8Ti32O92Si88", "method": "A stack is periodic, with two abrupt interfaces on Si(001), and has no native oxide, interlayer, hydrogen or fixed charge. The insulator has just enough extra anions to take the electrons of the faces' cut bonds. The insulator was melted and quenched between the faces by the learned potential PET-MAD, with every mass set to 25 u, under restraints that keep the channel whole, its back bonds free of anions, the anions apart and the film unpolarised. Then r²SCAN relaxed it for up to about eight steps at one k-point, with the channel's inner planes held, and lined up the two sides by the potentials at their atoms. The insulator's edges are medians over 6 cells of the glass alone, which PET-MAD quenched and r²SCAN relaxed. They are from PBE0 with 1/ε∞ of exact exchange, in one snapshot of PET-MAD's zero-point and 300 K vibrations. The channel's edges are HSE06's at r²SCAN's lattice, with the valence edge raised as spin–orbit coupling raises r²SCAN's. The code is our DFT code, but for the channel's lattice and spin–orbit shift and the glass's ε∞, which are VASP's.", "check_against_measurements": {"summary": "This method failed its check, against internal photoemission from one group on 12 channels and photoemission from seven groups on silicon. Between channels, a change in the insulator's conduction edge over the channel's valence edge was 0.68 eV off (root mean square), where 0.5 was allowed and predicting no change gives 0.70. A change of insulator was 0.69 eV off for electrons, against 0.64, and 0.87 for holes, against 0.92. Without silica, both were about twice as far off as predicting no change. Against internal photoemission, the conduction edges of insulators other than silica lay 0.5 eV too low on silicon, on average, and 0.5 eV too high on germanium. Barriers for holes were 0.7 eV too high on average, and Al₂O₃'s and HfO₂'s on silicon 0.9 to 2.3 eV too high. Nine of the alloy channels weren't compared, SiGe among them. The channel's gap, which the barrier for electrons subtracts, is unchecked, as are the density, the permittivity and the bonds.", "properties": {}}, "caveats": ["The potential feels no long-range field, and it sets where the ions near the interface end up, and so the interface's dipole. Melting eight pairs again in r²SCAN moved their mean barriers by up to 0.7 eV, and the standard errors leave that out.", "A stack has a gap if r²SCAN gives it over 0.3 eV at its one k-point. The others are averaged in, and the mean is unsound if they are the majority.", "By our own rule, a cell is partly crystallised if its cations' strongest Bragg peak is over half a perfect crystal's. Glassy ones have 0.15 to 0.4 of it, and some lie between.", "The hybrid's gaps of these glasses can miss those of real films by about 2 eV either way. Silica's is 9.9 eV against a measured 8.9 (Afanas'ev and Stesmans, 2000)."], "against_photoemission": "This very pair wasn't compared. In the check's TiO₂ on Si, the barrier for holes is 1.13 eV above one group's measured value. This design may miss by another amount.", "this_stack": {"electron_barrier_ev": null, "hole_barrier_ev": null, "r2scan_gap_at_one_k_point_ev": 0.217}, "mean_of_all_stacks": {"electron_barrier_ev": null, "hole_barrier_ev": null, "percent_with_a_gap": 10.0}, "partly_crystallised": false, "strongest_bragg_peak_of_the_cations": 0.24, "mean_atom_of_the_channel_faces": {"bonds_to_insulator_anions": 2.0, "bonds_to_insulator_cations": 0.0, "bonds_along_the_face": 0.0, "share_with_under_four_bonds": 0.0}, "largest_force_left_ev_angstrom": 0.323, "quench_ps": 14.4, "structure_from_learned_potential": {"lattice_angstrom": [[10.88, 0.0, 0.0], [0.0, 10.88, 0.0], [0.0, 0.0, 31.102]], "sites_fractional": [["Si", 0.9632, 0.9806, 0.4388], ["Si", 0.2702, 0.2675, 0.4367], ["Si", 0.0232, 0.5172, 0.4347], ["Si", 0.2299, 0.7277, 0.437], ["Si", 0.519, 0.0164, 0.4387], ["Si", 0.715, 0.237, 0.4382], ["Si", 0.4684, 0.4866, 0.442], ["Si", 0.7676, 0.7652, 0.4362], ["Si", 0.1272, 0.3718, 0.3925], ["Si", 0.3757, 0.1224, 0.3946], ["Si", 0.1206, 0.8792, 0.3973], ["Si", 0.3716, 0.6241, 0.3931], ["Si", 0.6151, 0.383, 0.3956], ["Si", 0.8658, 0.1293, 0.3955], ["Si", 0.6237, 0.8739, 0.394], ["Si", 0.8752, 0.6231, 0.3934], ["Si", 0.9973, 0.2477, 0.3509], ["Si", 0.2476, 0.9991, 0.3516], ["Si", 0.0013, 0.7515, 0.3507], ["Si", 0.2498, 0.4989, 0.3489], ["Si", 0.4989, 0.2508, 0.3505], ["Si", 0.7478, 0.0007, 0.35], ["Si", 0.4993, 0.7488, 0.3506], ["Si", 0.7474, 0.4991, 0.351], ["Si", 0.125, 0.125, 0.3061], ["Si", 0.375, 0.375, 0.3061], ["Si", 0.125, 0.625, 0.3061], ["Si", 0.375, 0.875, 0.3061], ["Si", 0.625, 0.125, 0.3061], ["Si", 0.875, 0.375, 0.3061], ["Si", 0.625, 0.625, 0.3061], ["Si", 0.875, 0.875, 0.3061], ["Si", 0.0, 0.0, 0.2624], ["Si", 0.25, 0.25, 0.2624], ["Si", 0.0, 0.5, 0.2624], ["Si", 0.25, 0.75, 0.2624], ["Si", 0.5, 0.0, 0.2624], ["Si", 0.75, 0.25, 0.2624], ["Si", 0.5, 0.5, 0.2624], ["Si", 0.75, 0.75, 0.2624], ["Si", 0.125, 0.375, 0.2186], ["Si", 0.375, 0.125, 0.2186], ["Si", 0.125, 0.875, 0.2186], ["Si", 0.375, 0.625, 0.2186], ["Si", 0.625, 0.375, 0.2186], ["Si", 0.875, 0.125, 0.2186], ["Si", 0.625, 0.875, 0.2186], ["Si", 0.875, 0.625, 0.2186], ["Si", 0.0, 0.25, 0.1749], ["Si", 0.25, 0.0, 0.1749], ["Si", 0.0, 0.75, 0.1749], ["Si", 0.25, 0.5, 0.1749], ["Si", 0.5, 0.25, 0.1749], ["Si", 0.75, 0.0, 0.1749], ["Si", 0.5, 0.75, 0.1749], ["Si", 0.75, 0.5, 0.1749], ["Si", 0.125, 0.125, 0.1312], ["Si", 0.375, 0.375, 0.1312], ["Si", 0.125, 0.625, 0.1312], ["Si", 0.375, 0.875, 0.1312], ["Si", 0.625, 0.125, 0.1312], ["Si", 0.875, 0.375, 0.1312], ["Si", 0.625, 0.625, 0.1312], ["Si", 0.875, 0.875, 0.1312], ["Si", 0.9979, 0.9989, 0.0861], ["Si", 0.2519, 0.2491, 0.0864], ["Si", 0.9988, 0.5008, 0.0893], ["Si", 0.2471, 0.7507, 0.0888], ["Si", 0.5016, 0.9999, 0.0861], ["Si", 0.7493, 0.2463, 0.0875], ["Si", 0.4991, 0.498, 0.0867], ["Si", 0.7491, 0.7513, 0.086], ["Si", 0.1181, 0.3731, 0.046], ["Si", 0.379, 0.1274, 0.0414], ["Si", 0.1208, 0.8688, 0.0435], ["Si", 0.3664, 0.6221, 0.0458], ["Si", 0.6214, 0.367, 0.0436], ["Si", 0.8664, 0.1166, 0.0419], ["Si", 0.6239, 0.8726, 0.0403], ["Si", 0.8778, 0.624, 0.0447], ["Si", 0.9729, 0.2676, 0.0036], ["Si", 0.2686, 0.9763, 0.0039], ["Si", 0.0174, 0.7244, 0.9978], ["Si", 0.2201, 0.5165, 0.0032], ["Si", 0.5242, 0.2285, 0.9943], ["Si", 0.7265, 0.0131, 0.9932], ["Si", 0.4692, 0.7642, 0.0024], ["Si", 0.7712, 0.4742, 0.0059], ["O", 0.3725, 0.8752, 0.9904], ["O", 0.8724, 0.3721, 0.9902], ["O", 0.4015, 0.7442, 0.7656], ["O", 0.4796, 0.7667, 0.8665], ["O", 0.9624, 0.6688, 0.6215], ["O", 0.8336, 0.5311, 0.7182], ["O", 0.4182, 0.9788, 0.5806], ["Ti", 0.663, 0.097, 0.6088], ["Ti", 0.3915, 0.7048, 0.9085], ["O", 0.0718, 0.0628, 0.724], ["Ti", 0.7747, 0.5657, 0.7726], ["O", 0.3378, 0.0781, 0.7654], ["Sc", 0.3179, 0.6482, 0.5335], ["O", 0.2148, 0.5697, 0.6382], ["O", 0.5452, 0.1805, 0.6393], ["O", 0.0217, 0.2729, 0.5486], ["Sc", 0.7086, 0.2473, 0.7652], ["O", 0.7049, 0.6971, 0.4768], ["O", 0.7789, 0.952, 0.9492], ["Ti", 0.1875, 0.2418, 0.6576], ["Ti", 0.9651, 0.1486, 0.7619], ["Sc", 0.8899, 0.3028, 0.5998], ["Ti", 0.0956, 0.1455, 0.517], ["Ti", 0.4337, 0.5232, 0.752], ["O", 0.5935, 0.2376, 0.8156], ["O", 0.1804, 0.0679, 0.6468], ["O", 0.1173, 0.6019, 0.553], ["O", 0.989, 0.4594, 0.4816], ["O", 0.2928, 0.7509, 0.4827], ["O", 0.7235, 0.7186, 0.7951], ["O", 0.4781, 0.9659, 0.4855], ["O", 0.7555, 0.6887, 0.5631], ["O", 0.9174, 0.4701, 0.5711], ["O", 0.3713, 0.3723, 0.4501], ["Ti", 0.1077, 0.9453, 0.6804], ["Ti", 0.6424, 0.3277, 0.5349], ["Sc", 0.9628, 0.3951, 0.694], ["Ti", 0.8014, 0.9866, 0.6827], ["Ti", 0.1311, 0.1326, 0.9247], ["O", 0.4996, 0.4451, 0.663], ["O", 0.8982, 0.2855, 0.739], ["O", 0.1575, 0.0424, 0.5537], ["O", 0.4498, 0.7234, 0.6569], ["O", 0.809, 0.0582, 0.7377], ["O", 0.6211, 0.1233, 0.4479], ["Ti", 0.0549, 0.4509, 0.5349], ["Ti", 0.0094, 0.5768, 0.8497], ["O", 0.7024, 0.4283, 0.7917], ["Ti", 0.826, 0.5938, 0.6039], ["O", 0.2428, 0.2464, 0.9091], ["O", 0.5898, 0.9289, 0.7882], ["O", 0.1244, 0.1718, 0.789], ["O", 0.8085, 0.9336, 0.8576], ["Ti", 0.1847, 0.0093, 0.7738], ["Ti", 0.5544, 0.3889, 0.8311], ["Sc", 0.2486, 0.9461, 0.5955], ["O", 0.8135, 0.4384, 0.643], ["O", 0.3386, 0.2304, 0.6924], ["O", 0.2097, 0.0296, 0.9598], ["O", 0.6622, 0.4811, 0.552], ["O", 0.7389, 0.7213, 0.9017], ["O", 0.2351, 0.4206, 0.5297], ["O", 0.8037, 0.1159, 0.6418], ["O", 0.2717, 0.4604, 0.7799], ["Ti", 0.4907, 0.0114, 0.75], ["O", 0.8965, 0.5205, 0.889], ["Ti", 0.8491, 0.836, 0.911], ["O", 0.2119, 0.8768, 0.7263], ["O", 0.7258, 0.8419, 0.7148], ["O", 0.9684, 0.9679, 0.7929], ["Ti", 0.1524, 0.806, 0.8609], ["O", 0.6671, 0.3358, 0.7054], ["Ti", 0.3874, 0.5682, 0.6462], ["O", 0.7142, 0.53, 0.9622], ["Ti", 0.2702, 0.4964, 0.8374], ["Ti", 0.6163, 0.7931, 0.672], ["Ti", 0.5074, 0.2721, 0.6867], ["O", 0.4539, 0.3597, 0.7474], ["O", 0.3891, 0.3629, 0.8542], ["O", 0.345, 0.5484, 0.8943], ["O", 0.0201, 0.2856, 0.6444], ["O", 0.4923, 0.6992, 0.9562], ["O", 0.9436, 0.9137, 0.6729], ["Ti", 0.9236, 0.0415, 0.8433], ["Ti", 0.1316, 0.6806, 0.6077], ["O", 0.1225, 0.6206, 0.9852], ["O", 0.9974, 0.051, 0.483], ["O", 0.3339, 0.595, 0.7077], ["O", 0.6529, 0.0009, 0.5594], ["O", 0.4995, 0.544, 0.4892], ["O", 0.6258, 0.122, 0.9819], ["Ti", 0.6326, 0.638, 0.5255], ["O", 0.4763, 0.2904, 0.9494], ["O", 0.2813, 0.4398, 0.9646], ["O", 0.4827, 0.5522, 0.8087], ["O", 0.7249, 0.2365, 0.576], ["O", 0.1659, 0.8268, 0.6437], ["O", 0.14, 0.3378, 0.7092], ["O", 0.8671, 0.87, 0.4516], ["O", 0.2558, 0.7693, 0.575], ["O", 0.0242, 0.2119, 0.9586], ["Ti", 0.3489, 0.7721, 0.7135], ["O", 0.2477, 0.796, 0.9076], ["O", 0.1226, 0.6246, 0.4457], ["O", 0.9518, 0.7784, 0.9554], ["O", 0.2086, 0.2062, 0.479], ["O", 0.7326, 0.3011, 0.4851], ["O", 0.0437, 0.0383, 0.8853], ["O", 0.509, 0.7458, 0.5421], ["Sc", 0.2679, 0.286, 0.7526], ["O", 0.1812, 0.6578, 0.8355], ["Ti", 0.3546, 0.3659, 0.9178], ["Ti", 0.7416, 0.5514, 0.9059], ["Sc", 0.7725, 0.8946, 0.7789], ["O", 0.3994, 0.5294, 0.5851], ["O", 0.9262, 0.5663, 0.8007], ["Ti", 0.6832, 0.4959, 0.685], ["O", 0.6644, 0.9291, 0.6431], ["O", 0.6924, 0.6507, 0.6492], ["O", 0.861, 0.1721, 0.8125], ["O", 0.991, 0.7574, 0.8705], ["O", 0.5988, 0.5807, 0.7301], ["O", 0.4806, 0.2923, 0.542], ["O", 0.2056, 0.9205, 0.8214], ["O", 0.4744, 0.8977, 0.7056], ["Sc", 0.5389, 0.7421, 0.8092], ["Ti", 0.5172, 0.9212, 0.541], ["O", 0.1217, 0.4438, 0.8531], ["Ti", 0.3508, 0.3746, 0.5667], ["O", 0.2693, 0.3038, 0.6121], ["O", 0.6314, 0.4559, 0.8777], ["O", 0.5693, 0.1398, 0.7287]]}, "structure_after_r2scan": {"lattice_angstrom": [[10.88, 0.0, 0.0], [0.0, 10.88, 0.0], [0.0, 0.0, 31.102]], "sites_fractional": [["Si", 0.9671, 0.9793, 0.4378], ["Si", 0.2748, 0.2679, 0.4336], ["Si", 0.0319, 0.519, 0.4332], ["Si", 0.2335, 0.7305, 0.4342], ["Si", 0.5233, 0.0189, 0.4366], ["Si", 0.722, 0.2333, 0.4341], ["Si", 0.4682, 0.4884, 0.4405], ["Si", 0.774, 0.7652, 0.4331], ["Si", 0.1299, 0.3721, 0.3913], ["Si", 0.3796, 0.1226, 0.3931], ["Si", 0.1229, 0.8808, 0.3964], ["Si", 0.3732, 0.6245, 0.3916], ["Si", 0.6183, 0.3842, 0.3958], ["Si", 0.8711, 0.1264, 0.394], ["Si", 0.6253, 0.8729, 0.3937], ["Si", 0.8803, 0.6215, 0.3926], ["Si", 0.999, 0.2484, 0.35], ["Si", 0.2491, 0.0001, 0.3507], ["Si", 0.0035, 0.7525, 0.3499], ["Si", 0.251, 0.4995, 0.3479], ["Si", 0.5015, 0.2529, 0.3498], ["Si", 0.7487, 0.9998, 0.3493], ["Si", 0.5006, 0.7495, 0.3497], ["Si", 0.7489, 0.4997, 0.3504], ["Si", 0.125, 0.125, 0.3061], ["Si", 0.375, 0.375, 0.3061], ["Si", 0.125, 0.625, 0.3061], ["Si", 0.375, 0.875, 0.3061], ["Si", 0.625, 0.125, 0.3061], ["Si", 0.875, 0.375, 0.3061], ["Si", 0.625, 0.625, 0.3061], ["Si", 0.875, 0.875, 0.3061], ["Si", 0.0, 0.0, 0.2624], ["Si", 0.25, 0.25, 0.2624], ["Si", 0.0, 0.5, 0.2624], ["Si", 0.25, 0.75, 0.2624], ["Si", 0.5, 0.0, 0.2624], ["Si", 0.75, 0.25, 0.2624], ["Si", 0.5, 0.5, 0.2624], ["Si", 0.75, 0.75, 0.2624], ["Si", 0.125, 0.375, 0.2186], ["Si", 0.375, 0.125, 0.2186], ["Si", 0.125, 0.875, 0.2186], ["Si", 0.375, 0.625, 0.2186], ["Si", 0.625, 0.375, 0.2186], ["Si", 0.875, 0.125, 0.2186], ["Si", 0.625, 0.875, 0.2186], ["Si", 0.875, 0.625, 0.2186], ["Si", 0.0, 0.25, 0.1749], ["Si", 0.25, 0.0, 0.1749], ["Si", 0.0, 0.75, 0.1749], ["Si", 0.25, 0.5, 0.1749], ["Si", 0.5, 0.25, 0.1749], ["Si", 0.75, 0.0, 0.1749], ["Si", 0.5, 0.75, 0.1749], ["Si", 0.75, 0.5, 0.1749], ["Si", 0.125, 0.125, 0.1312], ["Si", 0.375, 0.375, 0.1312], ["Si", 0.125, 0.625, 0.1312], ["Si", 0.375, 0.875, 0.1312], ["Si", 0.625, 0.125, 0.1312], ["Si", 0.875, 0.375, 0.1312], ["Si", 0.625, 0.625, 0.1312], ["Si", 0.875, 0.875, 0.1312], ["Si", 0.9989, 0.9989, 0.0865], ["Si", 0.25, 0.2514, 0.0866], ["Si", 0.9993, 0.5016, 0.0886], ["Si", 0.2489, 0.7499, 0.0883], ["Si", 0.4951, 0.0044, 0.0881], ["Si", 0.7517, 0.2463, 0.088], ["Si", 0.4986, 0.5001, 0.0871], ["Si", 0.7501, 0.7503, 0.0872], ["Si", 0.1211, 0.3761, 0.0446], ["Si", 0.3754, 0.131, 0.0413], ["Si", 0.124, 0.8726, 0.0435], ["Si", 0.3705, 0.6241, 0.044], ["Si", 0.6244, 0.3708, 0.0455], ["Si", 0.8716, 0.1191, 0.0419], ["Si", 0.6171, 0.8738, 0.0464], ["Si", 0.8788, 0.6275, 0.0437], ["Si", 0.9772, 0.2701, 0.0023], ["Si", 0.2688, 0.9796, 0.0025], ["Si", 0.0237, 0.7284, 0.9988], ["Si", 0.2237, 0.5205, 0.0018], ["Si", 0.5273, 0.2324, 0.9983], ["Si", 0.7158, 0.0142, 0.0025], ["Si", 0.4728, 0.7726, 0.0029], ["Si", 0.7738, 0.4738, 0.0066], ["O", 0.3744, 0.8801, 0.9896], ["O", 0.8731, 0.3717, 0.9892], ["O", 0.4525, 0.7308, 0.7594], ["O", 0.5258, 0.7688, 0.8627], ["O", 0.9957, 0.6703, 0.616], ["O", 0.8733, 0.5204, 0.7174], ["O", 0.4435, 0.9802, 0.5796], ["Ti", 0.6908, 0.0945, 0.6028], ["Ti", 0.4343, 0.7091, 0.905], ["O", 0.0879, 0.0029, 0.7308], ["Ti", 0.8233, 0.5509, 0.7733], ["O", 0.3843, 0.0714, 0.7634], ["Sc", 0.3555, 0.6577, 0.526], ["O", 0.2471, 0.563, 0.6342], ["O", 0.5762, 0.1723, 0.6354], ["O", 0.0352, 0.2647, 0.5457], ["Sc", 0.7391, 0.2424, 0.7616], ["O", 0.716, 0.6922, 0.4743], ["O", 0.7513, 0.9286, 0.961], ["Ti", 0.2236, 0.2379, 0.6543], ["Ti", 0.9919, 0.1292, 0.7604], ["Sc", 0.9168, 0.2944, 0.5979], ["Ti", 0.1092, 0.1365, 0.5147], ["Ti", 0.469, 0.5182, 0.748], ["O", 0.6228, 0.23, 0.8108], ["O", 0.2099, 0.0615, 0.648], ["O", 0.1529, 0.5882, 0.5491], ["O", 0.0044, 0.4556, 0.4802], ["O", 0.3011, 0.7589, 0.4791], ["O", 0.7648, 0.7053, 0.7898], ["O", 0.4818, 0.9686, 0.4839], ["O", 0.7783, 0.6801, 0.561], ["O", 0.9421, 0.4651, 0.5687], ["O", 0.3721, 0.3738, 0.4495], ["Ti", 0.1432, 0.9326, 0.678], ["Ti", 0.6663, 0.3188, 0.5296], ["Sc", 0.0016, 0.3845, 0.6907], ["Ti", 0.8368, 0.9812, 0.6739], ["Ti", 0.1464, 0.1461, 0.9233], ["O", 0.5275, 0.432, 0.6558], ["O", 0.9384, 0.264, 0.7324], ["O", 0.1798, 0.0403, 0.5525], ["O", 0.4862, 0.7124, 0.6509], ["O", 0.846, 0.0433, 0.7301], ["O", 0.6251, 0.1249, 0.4476], ["Ti", 0.0777, 0.4402, 0.5316], ["Ti", 0.0362, 0.5493, 0.8561], ["O", 0.7352, 0.4194, 0.7885], ["Ti", 0.8609, 0.5898, 0.6013], ["O", 0.2678, 0.2492, 0.9098], ["O", 0.6319, 0.9184, 0.7825], ["O", 0.1601, 0.1636, 0.7772], ["O", 0.8387, 0.9519, 0.8793], ["Ti", 0.2301, 0.0002, 0.7685], ["Ti", 0.5883, 0.3794, 0.8304], ["Sc", 0.2736, 0.9438, 0.5931], ["O", 0.8547, 0.4347, 0.6416], ["O", 0.3727, 0.2172, 0.6896], ["O", 0.2084, 0.028, 0.9575], ["O", 0.677, 0.4752, 0.5432], ["O", 0.7616, 0.7035, 0.8981], ["O", 0.2484, 0.3884, 0.5284], ["O", 0.8346, 0.1145, 0.6352], ["O", 0.3117, 0.4505, 0.7779], ["Ti", 0.5312, 0.0026, 0.7447], ["O", 0.9284, 0.4975, 0.8961], ["Ti", 0.8333, 0.8378, 0.9225], ["O", 0.2684, 0.8733, 0.7217], ["O", 0.7669, 0.83, 0.7052], ["O", 0.9577, 0.9523, 0.7998], ["Ti", 0.205, 0.7849, 0.8539], ["O", 0.7007, 0.3297, 0.7005], ["Ti", 0.419, 0.557, 0.6395], ["O", 0.7165, 0.5289, 0.9621], ["Ti", 0.3259, 0.4983, 0.8348], ["Ti", 0.6506, 0.7883, 0.6643], ["Ti", 0.5384, 0.2688, 0.6818], ["O", 0.4885, 0.3549, 0.7404], ["O", 0.4272, 0.3584, 0.8541], ["O", 0.3991, 0.5475, 0.8941], ["O", 0.0562, 0.2785, 0.6405], ["O", 0.5162, 0.7186, 0.9563], ["O", 0.9799, 0.917, 0.6618], ["Ti", 0.9325, 0.0477, 0.8463], ["Ti", 0.1656, 0.6722, 0.6017], ["O", 0.1249, 0.624, 0.984], ["O", 0.0045, 0.043, 0.4833], ["O", 0.3711, 0.586, 0.703], ["O", 0.6756, 0.0055, 0.5522], ["O", 0.4931, 0.5531, 0.4877], ["O", 0.6243, 0.1232, 0.9848], ["Ti", 0.6542, 0.637, 0.5239], ["O", 0.4888, 0.3016, 0.9532], ["O", 0.2856, 0.4525, 0.9607], ["O", 0.5202, 0.5409, 0.8066], ["O", 0.7502, 0.2374, 0.5728], ["O", 0.2008, 0.816, 0.6422], ["O", 0.1805, 0.3365, 0.7041], ["O", 0.8696, 0.8701, 0.4507], ["O", 0.2799, 0.7698, 0.5709], ["O", 0.0335, 0.2215, 0.9567], ["Ti", 0.3938, 0.7613, 0.7078], ["O", 0.29, 0.7959, 0.9032], ["O", 0.1281, 0.6275, 0.4459], ["O", 0.9649, 0.7875, 0.9546], ["O", 0.2135, 0.1971, 0.4745], ["O", 0.756, 0.2947, 0.4807], ["O", 0.0706, 0.082, 0.8754], ["O", 0.5311, 0.7504, 0.5397], ["Sc", 0.3055, 0.2809, 0.7489], ["O", 0.2819, 0.6651, 0.8267], ["Ti", 0.3749, 0.3749, 0.9193], ["Ti", 0.7694, 0.5389, 0.9078], ["Sc", 0.808, 0.8805, 0.7672], ["O", 0.4234, 0.5238, 0.5787], ["O", 0.965, 0.5358, 0.8032], ["Ti", 0.7248, 0.4908, 0.6835], ["O", 0.699, 0.9228, 0.6348], ["O", 0.7274, 0.6393, 0.6456], ["O", 0.8848, 0.1727, 0.807], ["O", 0.0546, 0.715, 0.8641], ["O", 0.6296, 0.5677, 0.7252], ["O", 0.5044, 0.2812, 0.5362], ["O", 0.2202, 0.918, 0.8167], ["O", 0.5206, 0.8875, 0.6997], ["Sc", 0.5808, 0.7311, 0.8063], ["Ti", 0.5362, 0.9261, 0.5374], ["O", 0.1767, 0.4559, 0.8571], ["Ti", 0.377, 0.3658, 0.5613], ["O", 0.3099, 0.2978, 0.6102], ["O", 0.6732, 0.4386, 0.8758], ["O", 0.6072, 0.1323, 0.7243]]}, "definitions": "The barrier for holes is the channel's valence edge less the insulator's, and that for electrons is the insulator's conduction edge less the channel's. By our own rule, the glass's valence edge passes over one filled level for every 20 anions, which in oxides usually puts it 0.2 to 0.7 eV under the highest, and with nitrogen can put it further. Its conduction edge passes over up to as many empty levels that are spread over fewer than ten atoms.", "notes_on_the_results": {"why_null": "Most of this design's stacks have no gap, so charge can cross their interfaces and pin the line-up. The mean barriers are left null, as are those of each stack with no gap."}, "run_times": ["r²SCAN and HSE06 on the channel's crystal in our DFT code (8 atoms): 26 s on 16 vCPUs (Intel Xeon).", "melt, quench and vibrations of the glass with PET-MAD, 6 runs (116 atoms): 2,890 to 3,212 s each on 4 vCPUs (AMD EPYC).", "r²SCAN relaxation of the glass in our DFT code, 6 runs (116 atoms): 188 to 432 s each on 16 vCPUs (AMD EPYC, Intel Xeon).", "levels of the glass in our DFT code, once with HSE06 and twice with dielectric-dependent PBE0, 6 runs (116 atoms): 326 to 582 s each on 16 vCPUs (AMD EPYC, Intel Xeon).", "melt and quench of the insulator on the channel with PET-MAD, 10 runs (220 atoms): 549 to 1,225 s each on 16 vCPUs (AMD EPYC, Intel Xeon).", "r²SCAN relaxation of the stack in our DFT code, 10 runs (220 atoms): 139 to 567 s each on 16 vCPUs (AMD EPYC, Intel Xeon)."]}